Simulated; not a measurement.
{"formula": "HgCdO2", "space_group": "C2/m", "property": "point defect", "of": {"defect": "Cl on O's site"}, "method": {"name": "HSE06 supercell at one k-point, with the atoms relaxed from where r²SCAN left them after a search in PBEsol, and corrected for its size, with r²SCAN's changes of energy in a larger supercell of 128 atoms", "program": "VASP 6.6.1, with our DFT code for the band gap and the permittivities, and pydefect 0.10.1 for the correction", "known_error": "Twenty donors' levels were 0.13 eV from measured ones on average, but the eight deeper than 0.1 eV were 0.3 off and the worst 1.2; those tests had no larger supercell and no relaxation in the hybrid."}, "notes": ["Charges from +1 to −1 were calculated, in a supercell of 64 atoms whose images lie 10.5 Å apart. There, at one mean-value k-point, away from Γ, VASP relaxed 15 defect structures with PBEsol, and then, with r²SCAN, the best at each charge that the defect held. A relaxation stops, often at its first step in the second functional, once it is predicted to gain under 4 meV more in the first or 8 meV in the second, and that gain is counted. One that runs out of steps may have up to 50 meV left. The size correction (after Kumagai and Oba) uses a static permittivity of 7.7 to 10.9 by axis.", "Only the nearest neighbours are listed, so longer bonds may be left out.", "A shallow level's depth isn't the hybrid's own, since the model takes its mass and permittivity from the study in r²SCAN.", "The remaining notes are on the crystal's structure and ground state.", "The gap of an oxide of Zn, Cd, In or tetravalent Sn in r²SCAN is often half the real one."], "caution": "Some of these results are doubtful; see the notes after them.", "values": {"host_band_gap_eV": 1.98, "stable_charges": [1, 0], "transition_levels": [{"charges": "+1/0", "above_valence_band_eV": 1.91, "below_conduction_band_eV": 0.07, "kind": "shallow donor"}]}, "structure": {"cell": {"a": 6.036, "b": 3.473, "c": 6.241, "beta": 99.71}, "sites": [["Hg", "2a", 0, 0, 0], ["Cd", "2d", 0, 0.5, 0.5], ["O", "4i", 0.1336, 0, 0.3123]], "relaxed_in": "r²SCAN", "starting_structure": "a calculated one from the Materials Project"}, "ground_state": {"method": "r²SCAN", "program": "our DFT code", "energy_above_hull_meV_per_atom": 0, "magnetic_order": "none"}, "notes_on_the_results": {"notes": ["The perfect crystal gains by a distortion that a defect or a carrier set off in another calculation, so it is probably unstable at 0 K, and these numbers are for the undistorted form.", "VASP then relaxed the perfect cell and three of the defect's structures in HSE06, on the same lattice. The perfect cell's atoms moved by up to 0.01 Å, which gained 0.06 eV, and the defect's structures were given the same moves beforehand. The valence-band top is the perfect cell's highest level, moved by r²SCAN's step from its k-point to the true top. The gap of 1.98 eV is HSE06's by our DFT code on r²SCAN's structure, plus the 0.05 eV by which relaxing widened it at the cell's k-point. These values leave out spin–orbit coupling, which widens the ground state's gap by 0.04 eV.", "With r²SCAN, VASP also relaxed the states that are stable or nearly so in a larger supercell, of 128 atoms whose images lie 13.9 Å apart, and corrected them likewise. That changed their energies by −0.01 eV at +1 and +0.03 eV at 0. HSE06 wasn't run in that cell, and its energies at those charges are given the same changes.", "As the Fermi level rises through the gap, the defect's charge goes from +1 to 0. (+1/0) is shallow: no deeper state of its electron was found, and a hydrogen-like model with a calculated band mass of 0.38 free-electron masses binds it by roughly 0.069 eV. No negative state was found to be stable in the gap (though the crossing (+1/−1) lies only 0.02 eV inside the conduction band).", "Counting from the valence-band top, the study from r²SCAN's energies, in HSE06's gap of 1.93 eV on r²SCAN's structure, has (+1/0) at 1.79 eV.", "At a charge of +1, it has 1 Hg at 2.26 Å and 3 Cd at 2.63 to 2.70 Å, where O had 1 Hg at 1.97 Å and 3 Cd at 2.32 Å.", "At a charge of −1 it can rearrange, but the best such structure that was found misses being stable by 0.11 eV where it comes nearest: it has 3 Cd at 2.53 to 2.98 Å and 2 Hg at 2.63 to 3.01 Å, where O had 1 Hg at 1.97 Å and 3 Cd at 2.32 Å, and lies 0.6 Å off the site, and one Hg atom has moved 1.1 Å off its site.", "The defect's own relaxation in HSE06 gained 0.01 eV at +1, 0.02 eV at 0 and 0.04 eV at −1.", "At a charge of −1 the extra electrons spread widely from each of the search's usual starting structures that settled in PBEsol, whose conduction band lies too low. So four distorted starting structures were relaxed again at a k-point where that band lies 1.05 eV higher. The lowest structure that kept those electrons localised gave no such state back at the usual k-point, with its atoms held. A DX centre isn't ruled out."]}, "run_times": {"this_property": ["Our DFT code, r²SCAN single point (4 atoms, 147 k-points): 7 s on 4 vCPUs (AMD EPYC).", "Our DFT code, HSE06 single point (4 atoms, 256 k-points): 23 s on 16 vCPUs (AMD EPYC).", "Our DFT code, r²SCAN single point with band energies (4 atoms, 288 k-points, bands at 4 k-points): 6 s on 4 vCPUs (AMD EPYC).", "Our DFT code, r²SCAN DFPT Γ-point phonons, permittivity and Born charges with their ground state (4 atoms, 324 k-points, further k-points of its own for the field's response): 33 s on 16 vCPUs (Intel Xeon).", "pydefect, finite-size charge corrections, 18 runs: 2 to 4 s each on 4 vCPUs, summing to 52 s.", "Its runs, timed or not, include those on the perfect crystal, and the semilocal search for the defect's structures."]}}